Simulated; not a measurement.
{"material": "amorphous In₆Se₆₇S₂₇", "family": "selector and phase-change alloys", "design": {"base": "Se", "second": "S", "second_percent": 27, "third": "In", "third_percent": 6, "fourth": null, "fourth_percent": 0}, "nominal_atomic_percent": {"In": 6.0, "S": 27.0, "Se": 67.0}, "method": "One cell of this glass, which learned potentials quenched from the melt and DFT then relaxed. One cell's values scatter about the glass's. The melts were cooled under a load, which was chosen to bring six trial glasses near their measured densities. So fast a quench leaves more disorder than a real glass has, and the composition may really crystallise or unmix. VASP then calculated the cells in r²SCAN+rVV10 at one k-point, without spin. A cell counts as relaxed if no force is over 0.15 eV/Å. A learned potential proposes how the ions follow a strain or a field, and directions in which it slides are pinned. That can leave one cell's modulus a fifth too high. The moduli are Voigt's averages, an upper bound. Neighbours are counted within 0.4 Å of the sum of their covalent radii but not across four-membered rings, and their means are over the atoms. The mean bond length averages each kind of bond's median. The formation energy is from the elements' crystals and molecules, whose runs had their own cutoff and k-meshes, with no correction. The electrons' responses are plain r²SCAN's. The spectrum is of independent electrons on a finer mesh, with the empty bands raised by HSE06's shift. Tauc's line is fitted where α is 100,000 to 400,000 per cm. The index is at 1550 nm, from that spectrum alone. The index leaves out the defects' absorption, below the Tauc gap or under 0.25 eV in r²SCAN. A nearly gapless cell's index can be a fifth from the others'.", "check_against_measurements": {"summary": "Against measurements on chalcogenide films and glasses, this method's mean error, and its root-mean-square error in a change, were: density 3% low and 4% (32 cases, and 1 with no value); Young's modulus 14% low and 20% (32 cases); index 7% high and 11% (18 cases); dielectric constant κ 4% high and 24% (8 cases, and 2 with no value); Tauc gap 22% low and 29% (27 cases). Over amorphous materials of all sorts, they were 1% high and 2% for 50 bond lengths, and 1% high and 13% for 53 coordination numbers. Between like materials the Tauc gap did no better than predicting no change. There were too few cases to judge dielectric constant κ. No formation energy or thermal conductivity was compared.", "properties": {"density": {"bar": "met", "least_change_taken_as_resolved": "10%"}, "Young's modulus": {"bar": "missed, with an error in a change of 20%, against a bar of 13% and 44% for predicting no change", "least_change_taken_as_resolved": "22%"}, "refractive index": {"bar": "missed, with an error in a change of 11%, against a bar of 3.5% and 22% for predicting no change", "least_change_taken_as_resolved": "13%"}, "mean bond length": {"bar": "missed, with an error in a change of 2.7% among films, against a bar of 2% and 22% for predicting no change", "least_change_taken_as_resolved": "4%"}, "mean coordination number": {"bar": "missed, with an error in a change of 13% (15% among films), against a bar of 10% and 69% for predicting no change", "least_change_taken_as_resolved": "17%"}}, "failed": {"Tauc gap, between like materials": "an error in a change of 29%, against a bar of 9% and 24% for predicting no change"}}, "atoms_in_the_cell": {"In": 6, "S": 27, "Se": 67}, "density_g_per_cm3": 3.881, "youngs_modulus_gpa": 14.538, "mean_coordination": 2.18, "mean_bond_length_angstrom": 2.352, "formation_energy_ev_per_atom": 0.005, "bulk_modulus_gpa": 12.433, "shear_modulus_gpa": 5.57, "failures": [], "structure_from_the_learned_potential": {"cubic_cell_side_angstrom": 14.374, "positions_angstrom": {"In": [[8.928, 11.287, 4.1], [5.553, 8.803, 4.193], [7.492, 8.717, 0.78], [8.859, 12.092, 0.272], [5.619, 11.47, 1.435], [8.083, 0.598, 3.177]], "S": [[0.781, 14.15, 7.241], [6.252, 14.13, 6.347], [0.274, 1.949, 9.981], [1.033, 2.003, 3.55], [11.718, 14.313, 8.482], [5.101, 11.491, 9.937], [6.272, 7.484, 7.866], [7.199, 13.66, 1.228], [3.323, 7.141, 11.602], [10.845, 5.051, 5.449], [12.909, 12.475, 1.489], [5.51, 2.2, 8.447], [2.938, 1.344, 3.716], [0.531, 7.586, 8.781], [2.082, 7.109, 13.234], [4.752, 8.553, 11.935], [10.963, 3.616, 10.361], [3.4, 4.31, 6.97], [10.814, 0.092, 12.481], [8.993, 12.215, 8.197], [11.714, 4.643, 1.979], [11.818, 5.427, 9.881], [14.231, 12.019, 2.962], [1.653, 13.115, 11.525], [11.995, 6.226, 6.638], [14.321, 6.374, 3.463], [3.847, 2.801, 13.328]], "Se": [[3.224, 12.457, 1.536], [11.448, 8.481, 12.389], [7.001, 0.574, 8.263], [9.408, 4.053, 6.851], [5.03, 8.756, 1.575], [13.052, 9.749, 11.172], [3.75, 10.493, 11.331], [6.379, 9.621, 7.089], [9.327, 0.457, 10.926], [2.277, 8.861, 8.35], [9.545, 10.105, 1.851], [11.915, 1.284, 6.752], [10.886, 12.353, 13.1], [5.5, 0.201, 11.314], [13.534, 3.724, 12.855], [8.383, 7.236, 7.437], [11.141, 12.317, 7.705], [0.526, 12.139, 8.166], [2.052, 9.355, 6.038], [9.719, 1.832, 6.127], [7.745, 4.346, 12.176], [5.023, 4.564, 3.161], [2.093, 10.911, 0.13], [13.126, 8.878, 8.984], [6.611, 4.093, 8.652], [13.872, 4.981, 1.803], [2.937, 14.292, 6.888], [14.184, 12.62, 10.296], [6.569, 5.113, 4.745], [8.421, 3.09, 2.246], [6.28, 11.35, 4.092], [7.416, 1.24, 12.159], [0.365, 8.253, 2.356], [3.238, 7.771, 4.823], [0.715, 12.446, 13.439], [6.301, 1.415, 4.909], [11.169, 1.313, 1.165], [5.917, 4.764, 10.809], [8.788, 6.556, 0.481], [1.778, 4.908, 5.635], [6.898, 10.734, 13.529], [6.391, 3.709, 1.305], [13.065, 4.95, 8.116], [11.465, 2.706, 3.042], [2.989, 13.689, 4.611], [7.985, 9.387, 10.364], [10.239, 9.763, 5.803], [3.118, 5.956, 0.463], [9.417, 7.721, 9.593], [13.288, 11.857, 4.944], [2.306, 3.751, 0.209], [13.211, 0.257, 0.879], [4.59, 10.928, 7.843], [4.476, 13.723, 13.273], [9.959, 13.613, 4.243], [9.056, 11.457, 10.289], [12.355, 9.66, 4.826], [14.338, 1.658, 12.14], [7.613, 7.168, 4.224], [8.668, 6.515, 12.523], [0.433, 2.965, 5.48], [12.629, 8.644, 1.48], [4.948, 1.352, 0.196], [2.739, 4.473, 9.081], [12.623, 7.204, 13.919], [2.442, 2.239, 9.762], [11.204, 3.589, 12.548]]}}, "structure_relaxed_by_dft": {"cubic_cell_side_angstrom": 14.308, "positions_angstrom": {"In": [[8.879, 11.243, 4.114], [5.548, 8.736, 4.166], [7.468, 8.693, 0.821], [8.904, 12.052, 0.257], [5.63, 11.451, 1.414], [8.181, 0.684, 3.094]], "S": [[0.848, 14.064, 7.14], [6.284, 13.932, 6.134], [0.173, 2.243, 9.843], [0.979, 1.888, 3.64], [11.53, 14.205, 8.598], [5.084, 11.462, 9.926], [6.22, 7.392, 7.99], [7.216, 13.621, 1.2], [3.299, 7.093, 11.673], [10.468, 4.946, 5.427], [12.942, 12.416, 1.478], [5.415, 2.012, 8.203], [2.899, 1.232, 3.656], [0.563, 7.652, 8.756], [2.122, 7.078, 13.358], [4.712, 8.533, 11.915], [11.012, 3.748, 10.369], [3.484, 4.413, 6.991], [10.763, 0.214, 12.297], [8.85, 12.13, 8.103], [11.692, 4.638, 2.067], [12.035, 5.506, 9.811], [14.224, 11.904, 2.964], [1.542, 12.966, 11.416], [11.541, 6.233, 6.559], [14.297, 6.427, 3.48], [3.695, 2.778, 13.306]], "Se": [[3.236, 12.52, 1.275], [11.364, 8.686, 12.365], [6.912, 0.35, 8.132], [9.252, 3.796, 6.929], [4.969, 8.704, 1.536], [12.939, 9.875, 11.026], [3.681, 10.45, 11.26], [6.386, 9.463, 7.041], [9.22, 0.513, 10.771], [2.296, 8.927, 8.314], [9.545, 10.025, 1.844], [11.89, 1.194, 6.863], [10.877, 12.405, 12.925], [5.548, 0.344, 11.219], [13.514, 3.809, 12.944], [8.304, 6.911, 7.772], [11.04, 12.203, 7.75], [0.295, 12.091, 7.99], [2.085, 9.4, 5.988], [9.716, 1.643, 6.085], [7.666, 3.921, 12.198], [5.118, 4.514, 3.192], [2.17, 10.745, 0.091], [13.075, 8.95, 8.875], [6.561, 3.805, 8.688], [13.865, 4.967, 1.885], [3.033, 13.974, 6.798], [14.048, 12.842, 10.151], [6.719, 5.167, 4.695], [8.488, 3.144, 2.073], [6.216, 11.312, 4.048], [7.455, 1.002, 12.367], [0.449, 8.262, 2.318], [3.228, 7.735, 4.829], [0.63, 12.104, 13.313], [6.338, 1.381, 4.81], [11.325, 1.334, 1.079], [5.777, 4.245, 10.886], [8.817, 6.535, 0.242], [1.806, 4.866, 5.637], [6.897, 10.705, 13.453], [6.399, 3.784, 1.243], [12.921, 5.058, 7.881], [11.469, 2.665, 3.035], [3.011, 13.492, 4.501], [7.86, 9.356, 10.418], [10.173, 9.701, 5.82], [3.189, 5.936, 0.64], [9.406, 7.732, 9.816], [13.273, 11.823, 4.956], [2.324, 3.74, 0.412], [13.355, 0.229, 0.838], [4.688, 10.892, 7.785], [4.347, 13.709, 13.157], [10.057, 13.522, 4.054], [8.796, 11.519, 10.228], [12.272, 9.633, 4.805], [14.112, 1.791, 11.969], [7.715, 7.248, 4.115], [7.996, 6.351, 12.418], [0.518, 2.877, 5.585], [12.621, 8.713, 1.511], [4.936, 1.323, 0.151], [2.799, 4.62, 9.074], [12.515, 7.315, 13.858], [2.361, 2.377, 9.691], [11.149, 3.934, 12.532]]}}, "run_times": ["melt and quench on a learned NEP in LAMMPS, and an anneal on PET-MAD-S 1.6, 6 runs (100 atoms): 654 to 1,037 s each on 4 vCPUs (AMD EPYC, Intel Xeon).", "r²SCAN+rVV10 relaxation in VASP, 6 runs (100 atoms): 841 to 3,013 s each on 16 vCPUs (AMD EPYC, Intel Xeon).", "a step, with no result, 4 runs: 70 to 173 s each on 16 vCPUs (AMD EPYC, Intel Xeon).", "r²SCAN+rVV10 elastic constants in VASP, 6 runs (100 atoms): 1,041 to 1,864 s each on 16 vCPUs (AMD EPYC, Intel Xeon).", "HSE06 levels in VASP, 4 runs (100 atoms): 188 to 674 s each on 16 vCPUs (AMD EPYC, Intel Xeon).", "r²SCAN optical spectrum in VASP, 4 runs (100 atoms): 900 to 1,173 s each on 16 vCPUs (AMD EPYC)."]}